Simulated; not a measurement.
{"material": "amorphous CaMgSi₂O₆", "defect": "Fe in place of Mg", "method": "These results are calculated by density functional theory, in the hybrid HSE06 unless a key names another functional. The film is modelled by 6 periodic cells, with no surface, which were chosen from 8 for a low energy, a wide gap and few dangling bonds. First the learned potential PET-MAD-S 1.6 quenched them from the melt at about 70 K/ps, with springs to keep hot anions from pairing. r²SCAN then aged each by keeping whichever of over 100 local disturbances lowered it, and r²SCAN+rVV10 relaxed it to zero stress. Plain r²SCAN then relaxed its atoms once more. Each site is a random Mg atom of a cell. The film only relaxes about the defect, and isn't melted or annealed with it, so an impurity that was there during growth may be bonded otherwise. Our plane-wave PAW DFT code relaxed each charge at fixed volume and spin, first in r²SCAN (500 eV) from distorted starts and from the neighbouring charges' structures, and then in HSE06 (450 eV) from the best of those, at the k-point (¼, ¼, ¼), with Γ too for the band edges. Spin–orbit coupling and zero-point motion are left out. Charged cells have Kumagai and Oba's correction, and vertical levels that of Gake et al., both in our own code, with the film's dielectric constants from perturbation theory in r²SCAN, at Γ in one to three of its cells.", "known_error": "In our tests, mostly on vacancies, H and main-group guests in oxides and nitrides, a site's thermodynamic level in HSE06 moved by 0.05 eV in VASP at the same structures (root mean square), by 0.2 in a cell four times as large, and by 0.2 with 60% more starts, which moved a mean of six sites by 0.1. Most hardly moved, and a few by 1 eV or more. Those starts moved HSE06's vertical levels by 0.4 eV, and formation energies in both HSE06 and r²SCAN by 0.2, apart from two sites in Si₃N₄. Where we compared them, HSE06's gaps of such cells lay from about 1.5 eV under measured ones (SiO₂ and AlN) to about 1 over (Nb₂O₅), so whether a level near an edge is in a real film's gap isn't settled.", "check_against_measurements": "In HSE06, eleven vertical levels in amorphous oxides were 0.9 eV from measured absorption, photoemission and detrapping energies (root mean square), which misses our bar of 0.6, though an absorption also has the attraction that these leave out. The error in a change was 1.2 eV, against 2.1 for predicting none. HSE06's thermodynamic levels in two silicate glasses failed against redox potentials in melts: under 80% of pairs were in order, and changes were worse than predicting none. A melt compensates each charge and these cells don't, and the errors follow the defect's charge, by about 1 eV for each unit.", "warnings": ["Some of these results are doubtful; see the notes after them."], "definitions": "A level is the Fermi level at which two relaxed charges are equal in energy, whatever barrier lies between them. A vertical level keeps the atoms of its first charge, and has no attraction between electron and hole. Each method's edges are its own highest filled and lowest empty levels of the same cell with nothing added. They can be tail states, and they and the film's own traps can lie on the miscoordinated atoms that a fast quench leaves. U is the level at which a charge gains an electron less that at which it loses one. It is given only at sites where every carrier is on or beside the defect, and the spin on the Fe changes in both steps with no bond between anions made or broken, so its mean needn't be the difference of the mean levels. A carrier counts as spread if under about half of it lies in a sphere of 15 atoms' volume. So small a cell can't hold a shallow, hydrogen-like state. A state with no unpaired electron is spin-restricted. Each method has its own state of each charge, which is the lowest that it found, except that one with a spread carrier has to be 0.7 eV lower to count, and one with a carrier trapped elsewhere 0.5 eV. Charges that weren't tried can be lower, as the film itself can trap further carriers. A bond is any contact within 0.45 Å of the covalent radii's sum that no third atom bridges at over 80°. Formation energies have the Fermi level at the method's own valence edge, and exchange atoms with bcc Fe and hcp Mg. They leave out what the glass itself gained, where undoing the defect shows a gain. If the Fe held all the change, its formal valence would be the charge plus 2.", "charges_tried": ["+2", "+1", "0", "−1"], "sites": 6, "levels": [{"charges": "+2/+1", "above_valence_edge_in_hse06_ev": {"mean": 0.24, "standard_deviation": 0.08, "sites": 6}, "below_conduction_edge_in_hse06_ev": {"mean": 5.49, "standard_deviation": 0.12, "sites": 6}, "above_valence_edge_by_site_in_hse06_ev": [0.33, 0.27, 0.09, 0.21, 0.31, 0.22], "above_valence_edge_where_all_carriers_are_on_or_beside_the_defect_in_hse06_ev": {"mean": 0.27, "standard_deviation": 0.08, "sites": 2}, "above_valence_edge_in_r2scan_ev": {"mean": -0.26, "standard_deviation": 0.35, "sites": 6}, "notes_on_hse06": ["At 4 of the 6 sites a carrier lies mainly on the film's atoms beyond the defect's first neighbours at charge +2, in a trap that the film has anyway or that the defect made."]}, {"charges": "+1/0", "above_valence_edge_in_hse06_ev": {"mean": 2.33, "standard_deviation": 0.34, "sites": 6}, "below_conduction_edge_in_hse06_ev": {"mean": 3.4, "standard_deviation": 0.28, "sites": 6}, "above_valence_edge_by_site_in_hse06_ev": [2.62, 2.28, 2.51, 2.72, 1.97, 1.91], "above_valence_edge_in_r2scan_ev": {"mean": 1.83, "standard_deviation": 0.38, "sites": 6}}, {"charges": "0/−1", "above_valence_edge_in_hse06_ev": {"mean": 5.28, "standard_deviation": 0.36, "sites": 6}, "below_conduction_edge_in_hse06_ev": {"mean": 0.45, "standard_deviation": 0.31, "sites": 6}, "above_valence_edge_by_site_in_hse06_ev": [5.06, 5.73, 4.93, 5.74, 5.21, 5.03], "above_valence_edge_in_r2scan_ev": {"mean": 4.15, "standard_deviation": 0.35, "sites": 6}}], "vertical_levels": [{"from_charge": "+2", "to_charge": "+1", "above_valence_edge_in_hse06_ev": {"mean": 2.0, "standard_deviation": 0.19, "sites": 2}, "below_conduction_edge_in_hse06_ev": {"mean": 3.82, "standard_deviation": 0.11, "sites": 2}, "above_valence_edge_by_site_in_hse06_ev": [2.14, null, null, 1.87, null, null], "notes_on_hse06": ["At 4 of the 6 sites there is no value, as a carrier lay away from the defect, the orbital nearest the gap wasn't the defect's, the changed state wasn't found on it, or a calculation failed. The mean leaves such sites out."]}, {"from_charge": "+1", "to_charge": "0", "above_valence_edge_in_hse06_ev": {"mean": 3.8, "standard_deviation": 0.32, "sites": 6}, "below_conduction_edge_in_hse06_ev": {"mean": 1.93, "standard_deviation": 0.29, "sites": 6}, "above_valence_edge_by_site_in_hse06_ev": [3.97, 3.62, 3.93, 4.2, 3.82, 3.26]}, {"from_charge": "0", "to_charge": "+1", "above_valence_edge_in_hse06_ev": {"mean": 0.92, "standard_deviation": 0.38, "sites": 6}, "below_conduction_edge_in_hse06_ev": {"mean": 4.82, "standard_deviation": 0.32, "sites": 6}, "above_valence_edge_by_site_in_hse06_ev": [1.28, 0.96, 1.11, 1.22, 0.3, 0.62]}, {"from_charge": "0", "to_charge": "−1", "above_valence_edge_in_hse06_ev": {"mean": 6.3, "standard_deviation": 0.07, "sites": 2}, "below_conduction_edge_in_hse06_ev": {"mean": -0.68, "standard_deviation": 0.0, "sites": 2}, "above_valence_edge_by_site_in_hse06_ev": [null, null, null, null, 6.34, 6.25], "notes_on_hse06": ["At 4 of the 6 sites there is no value, as a carrier lay away from the defect, the orbital nearest the gap wasn't the defect's, the changed state wasn't found on it, or a calculation failed. The mean leaves such sites out.", "At 2 of the 6 sites it lies within the conduction band."]}, {"from_charge": "−1", "to_charge": "0", "above_valence_edge_in_hse06_ev": {"mean": 3.59, "standard_deviation": 0.39, "sites": 6}, "below_conduction_edge_in_hse06_ev": {"mean": 2.15, "standard_deviation": 0.38, "sites": 6}, "above_valence_edge_by_site_in_hse06_ev": [3.13, 4.18, 3.34, 3.72, 3.84, 3.31]}], "u_by_charge_in_hse06_ev": {"+1": {"mean": 2.4, "standard_deviation": 0.16, "sites": 2}, "0": {"mean": 2.95, "standard_deviation": 0.42, "sites": 6}}, "states_in_hse06": [{"charge": "+2", "sites_by_where_its_carriers_lie": {"some trapped elsewhere in the film": 4, "on or beside the defect": 2}, "sites_where_it_is_the_lowest_of_the_charges_tried_somewhere_in_the_gap": 6, "sites_by_unpaired_electrons": {"4": 3, "6": 3}, "sites_by_element_with_most_spin": {"Fe": 6}, "the_guests_spin_and_bonds_are_of": "the 2 of these sites with no carrier elsewhere", "spin_on_the_added_Fe_where_the_state_has_unpaired_electrons": {"mean": 3.6, "standard_deviation": 0.04, "sites": 2}, "bonds_of_the_added_Fe": {"O": {"mean_number": 4.5, "mean_length_angstrom": 1.84}}, "formation_energy_in_r2scan_ev": {"mean": 1.94, "standard_deviation": 0.57, "sites": 6}}, {"charge": "+1", "sites_by_where_its_carriers_lie": {"on or beside the defect": 6}, "sites_where_it_is_the_lowest_of_the_charges_tried_somewhere_in_the_gap": 6, "sites_by_unpaired_electrons": {"5": 6}, "sites_by_element_with_most_spin": {"Fe": 6}, "spin_on_the_added_Fe_where_the_state_has_unpaired_electrons": {"mean": 4.25, "standard_deviation": 0.02, "sites": 6}, "bonds_of_the_added_Fe": {"O": {"mean_number": 4.2, "mean_length_angstrom": 1.9}}, "formation_energy_in_r2scan_ev": {"mean": 1.69, "standard_deviation": 0.3, "sites": 6}}, {"charge": "0", "sites_by_where_its_carriers_lie": {"on or beside the defect": 6}, "sites_where_it_is_the_lowest_of_the_charges_tried_somewhere_in_the_gap": 6, "sites_by_unpaired_electrons": {"4": 6}, "sites_by_element_with_most_spin": {"Fe": 6}, "spin_on_the_added_Fe_where_the_state_has_unpaired_electrons": {"mean": 3.69, "standard_deviation": 0.02, "sites": 6}, "bonds_of_the_added_Fe": {"O": {"mean_number": 4.2, "mean_length_angstrom": 2.02}}, "formation_energy_in_r2scan_ev": {"mean": 3.52, "standard_deviation": 0.11, "sites": 6}}, {"charge": "−1", "sites_by_where_its_carriers_lie": {"on or beside the defect": 6}, "sites_where_it_is_the_lowest_of_the_charges_tried_somewhere_in_the_gap": 6, "sites_by_unpaired_electrons": {"3": 6}, "sites_by_element_with_most_spin": {"Fe": 6}, "spin_on_the_added_Fe_where_the_state_has_unpaired_electrons": {"mean": 3.13, "standard_deviation": 0.1, "sites": 6}, "bonds_of_the_added_Fe": {"O": {"mean_number": 3.7, "mean_length_angstrom": 2.08}, "Si": {"mean_number": 0.2, "mean_length_angstrom": 2.39}, "Ca": {"mean_number": 0.2, "mean_length_angstrom": 2.92}}, "formation_energy_in_r2scan_ev": {"mean": 7.67, "standard_deviation": 0.37, "sites": 6}}], "film": {"cells": 6, "atoms_in_a_cell": {"Ca": 11, "Mg": 11, "O": 66, "Si": 22}, "atoms_of_all_its_cells_by_number_of_bonds_in_r2scan": {"Ca": {"4": 2, "5": 20, "6": 30, "7": 14}, "Mg": {"4": 31, "5": 33, "6": 2}, "O": {"2": 66, "3": 236, "4": 94}, "Si": {"4": 131, "5": 1}}, "density_in_r2scan_rvv10_g_per_cm3": 2.77, "static_dielectric_constant_in_r2scan": 7.65, "electronic_dielectric_constant_in_r2scan": 2.61, "gap_in_hse06_ev": 5.73, "gap_in_r2scan_ev": 4.63}, "notes_on_the_results": {"warnings": ["HSE06 often shares a hole between two O in silica, as at five of our six sites of Al there, where spin resonance finds it on one."]}, "run_times": ["a batch of r²SCAN relaxations in our DFT code, 98 runs (110 atoms): 14 to 1,580 s each on 16 vCPUs (AMD EPYC).", "a batch of r²SCAN single points in our DFT code, 6 runs (110 atoms): 9 to 22 s each on 16 vCPUs (AMD EPYC).", "a batch of HSE06 relaxations in our DFT code, 36 runs (110 atoms): 59 to 1,936 s each on 16 vCPUs (AMD EPYC).", "a batch of HSE06 single points in our DFT code, 12 runs (110 atoms): 25 to 1,377 s each on 16 vCPUs (AMD EPYC, Intel Xeon)."]}